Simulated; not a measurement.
{"formula": "FeCl2·2H2O", "space_group": "C2/m", "property": "band gap", "method": {"name": "HSE06, without phonons or spin–orbit coupling", "program": "dft", "known_error": "In our tests on 44 magnetic insulators of 3d metals, HSE06 missed the measured gap, mostly an edge of absorption, by 0.7 eV on average, and was usually too wide."}, "notes": ["Those differ slightly, which adds to the error of any difference between the runs, and can by itself fail a check.", "Whether the gap is direct is judged in the zone of the magnetic cell, which is twice as large as the crystal's primitive cell and folds its bands.", "Excitations within a partly filled d shell can absorb light far below this gap.", "The remaining notes are on the crystal's structure and ground state.", "r²SCAN+U+rVV10 can choose the wrong magnetic order, or give one to a crystal that really has none."], "caution": "Some of these results are doubtful; see the notes after them.", "structure": {"cell": {"a": 7.184, "b": 8.418, "c": 3.634, "beta": 97.61}, "sites": [["Fe", "2a", 0, 0, 0], ["O", "4g", 0, 0.2437, 0], ["H", "8j", 0.0841, 0.3121, 0.1629], ["Cl", "4i", 0.2442, 0, 0.5521]], "relaxed_in": "r²SCAN+U+rVV10 (U = 2.5 eV on Fe)", "starting_structure": "a measured one from the Crystallography Open Database"}, "values": {"band_gap_eV": 3.92, "gap_type": "direct", "least_direct_gap_eV": 3.92, "sizes_of_the_largest_moments_within_atomic_spheres_μB": {"Fe": 3.44}}, "ground_state": {"method": "r²SCAN+U+rVV10", "program": "dft", "energy_above_hull_meV_per_atom": 0, "band_gap_eV": 3.37, "magnetic_order": "antiferromagnetic"}, "notes_on_the_results": {"notes": ["HSE06's state is the lower of two that were found with the d or f orbitals filled differently, by 8 meV per atom."]}, "run_times": {"this_property": ["HSE06 single point with band energies (18 atoms, 45 k-points, bands at 8 k-points, spin-polarised): 42 s on 16 vCPUs (AMD EPYC).", "PBEsol+U single point, 2 runs (18 atoms, 12 k-points, spin-polarised): 6 s each on 4 vCPUs (AMD EPYC).", "PBEsol+U search for the lowest filling of the orbitals (18 atoms, 12 k-points, spin-polarised, light settings): 12 s on 4 vCPUs (AMD EPYC).", "HSE06 single point with band energies (18 atoms, 45 k-points, bands at 8 k-points, spin-polarised): 3.1 min on 16 vCPUs (AMD EPYC).", "Together these used 62 vCPU-minutes."]}}